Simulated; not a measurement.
{"series": "on bare α-Al₂O₃(0001): MCl₅ dissociates at its bond to Cl", "what_changes": "the central atom M", "about": "These values are gathered from the members' own records, and the series may have further members that aren't given here. A pair of members is compared in the methods that have both. The methods disagree on it if two put it in opposite orders, each by more than any stated margin, and it's otherwise too close to tell if one is within that margin. Signs are counted likewise. A percentage is null where the mean size is within the margin. Agreement between methods doesn't show that they're right.", "quantities": [{"quantity": "the barrier from the lowest earlier minimum on the surface to the saddle, in eV", "methods_and_checks": ["Plane-wave PAW DFT on slabs in VASP 6.6.1, with no zero-point terms. A learned potential proposed the structures, r²SCAN+rVV10 converged them, and any other method is a single point on those. This sort of step missed our check against measurements. Against 2 measured activation energies of water's and methanol's sticking on Si(001), with zero-point terms added, r²SCAN+rVV10 was off by 0.45 eV on average (123% of their mean size), and too low in each. On the same structures the error was 0.27 eV (74%) in HSE06-D3(BJ), 0.33 eV (92%) in rev-vdW-DF2, 0.15 eV (40%) in RPBE. An apparent activation energy of sticking is only a rough measure of the saddle's energy from the gas. No precursor was checked. These checks, and any counts of repeated searches, are from calculations in our DFT code, another code. On our DFT code's structures for 81 cases, VASP's barriers and energies differed from that code's by a mean 0.016 eV in r²SCAN+rVV10 (1.4% of their mean size), by 0.009 eV or less in HSE06-D3(BJ) and RPBE (under 1%), and by 0.031 eV in rev-vdW-DF2 (3%). In the 38 quickest of 64 cases that were repeated whole, r²SCAN+rVV10's values differed by a median 0.013 eV (1%). But three of those searches ended with another path or site, and had values up to fourfold, or 1.5 eV, apart. RPBE has no dispersion term, so can put a state that dispersion binds, as it does a large adsorbed molecule, far too high. The methods' agreement is therefore also counted without it."], "members": [{"member": "Ta", "r²SCAN+rVV10": 0.1, "HSE06-D3(BJ)": 0.12, "rev-vdW-DF2": 0.09, "RPBE": -0.02}, {"member": "W", "r²SCAN+rVV10": 0.22, "HSE06-D3(BJ)": 0.13, "rev-vdW-DF2": 0.24, "RPBE": 1.03}], "agreement": {"margin": 0.03, "all methods but RPBE": {"on_each_member's_sign": {"agree": 2, "disagree": 0}, "on_each_pair's_order": {"agree": 0, "disagree": 0, "too_close_to_tell": 1}}, "all methods": {"on_each_member's_sign": {"agree": 1, "disagree": 0, "too_close_to_tell": 1}, "on_each_pair's_order": {"agree": 0, "disagree": 0, "too_close_to_tell": 1}}, "HSE06-D3(BJ) against r²SCAN+rVV10": {"on_each_member's_sign": {"agree": 2, "disagree": 0}, "on_each_pair's_order": {"agree": 0, "disagree": 0, "too_close_to_tell": 1}, "mean_difference": -0.035, "mean_absolute_difference_as_percent_of_the_mean_size": 34.4, "mean_absolute_difference_in_changes_between_members_as_percent_of_their_mean_size": 91.7}, "rev-vdW-DF2 against r²SCAN+rVV10": {"on_each_member's_sign": {"agree": 2, "disagree": 0}, "on_each_pair's_order": {"agree": 1, "disagree": 0}, "mean_difference": 0.005, "mean_absolute_difference_as_percent_of_the_mean_size": 9.4, "mean_absolute_difference_in_changes_between_members_as_percent_of_their_mean_size": 25.0}, "RPBE against r²SCAN+rVV10": {"on_each_member's_sign": {"agree": 1, "disagree": 0, "too_close_to_tell": 1}, "on_each_pair's_order": {"agree": 1, "disagree": 0}, "mean_difference": 0.345, "mean_absolute_difference_as_percent_of_the_mean_size": 290.6, "mean_absolute_difference_in_changes_between_members_as_percent_of_their_mean_size": 775.0}}}, {"quantity": "the largest rise on the whole way from the reactants to the products, any desorption included, in eV", "methods_and_checks": ["Plane-wave PAW DFT on slabs in VASP 6.6.1, with no zero-point terms. A learned potential proposed the structures, r²SCAN+rVV10 converged them, and any other method is a single point on those. This sort of step missed our check against measurements. Against 2 measured activation energies of water's and methanol's sticking on Si(001), with zero-point terms added, r²SCAN+rVV10 was off by 0.45 eV on average (123% of their mean size), and too low in each. On the same structures the error was 0.27 eV (74%) in HSE06-D3(BJ), 0.33 eV (92%) in rev-vdW-DF2, 0.15 eV (40%) in RPBE. An apparent activation energy of sticking is only a rough measure of the saddle's energy from the gas. No precursor was checked. These checks, and any counts of repeated searches, are from calculations in our DFT code, another code. On our DFT code's structures for 81 cases, VASP's barriers and energies differed from that code's by a mean 0.016 eV in r²SCAN+rVV10 (1.4% of their mean size), by 0.009 eV or less in HSE06-D3(BJ) and RPBE (under 1%), and by 0.031 eV in rev-vdW-DF2 (3%). In the 38 quickest of 64 cases that were repeated whole, r²SCAN+rVV10's values differed by a median 0.013 eV (1%). But three of those searches ended with another path or site, and had values up to fourfold, or 1.5 eV, apart. RPBE has no dispersion term, so can put a state that dispersion binds, as it does a large adsorbed molecule, far too high. The methods' agreement is therefore also counted without it."], "members": [{"member": "Ta", "r²SCAN+rVV10": 0.1, "HSE06-D3(BJ)": 0.12, "rev-vdW-DF2": 0.09, "RPBE": -0.02}, {"member": "W", "r²SCAN+rVV10": 0.22, "HSE06-D3(BJ)": 0.13, "rev-vdW-DF2": 0.24, "RPBE": 1.03}], "agreement": {"margin": 0.03, "all methods but RPBE": {"on_each_member's_sign": {"agree": 2, "disagree": 0}, "on_each_pair's_order": {"agree": 0, "disagree": 0, "too_close_to_tell": 1}}, "all methods": {"on_each_member's_sign": {"agree": 1, "disagree": 0, "too_close_to_tell": 1}, "on_each_pair's_order": {"agree": 0, "disagree": 0, "too_close_to_tell": 1}}, "HSE06-D3(BJ) against r²SCAN+rVV10": {"on_each_member's_sign": {"agree": 2, "disagree": 0}, "on_each_pair's_order": {"agree": 0, "disagree": 0, "too_close_to_tell": 1}, "mean_difference": -0.035, "mean_absolute_difference_as_percent_of_the_mean_size": 34.4, "mean_absolute_difference_in_changes_between_members_as_percent_of_their_mean_size": 91.7}, "rev-vdW-DF2 against r²SCAN+rVV10": {"on_each_member's_sign": {"agree": 2, "disagree": 0}, "on_each_pair's_order": {"agree": 1, "disagree": 0}, "mean_difference": 0.005, "mean_absolute_difference_as_percent_of_the_mean_size": 9.4, "mean_absolute_difference_in_changes_between_members_as_percent_of_their_mean_size": 25.0}, "RPBE against r²SCAN+rVV10": {"on_each_member's_sign": {"agree": 1, "disagree": 0, "too_close_to_tell": 1}, "on_each_pair's_order": {"agree": 1, "disagree": 0}, "mean_difference": 0.345, "mean_absolute_difference_as_percent_of_the_mean_size": 290.6, "mean_absolute_difference_in_changes_between_members_as_percent_of_their_mean_size": 775.0}}}, {"quantity": "the saddle's energy from the gas, in eV", "methods_and_checks": ["Plane-wave PAW DFT on slabs in VASP 6.6.1, with no zero-point terms. A learned potential proposed the structures, r²SCAN+rVV10 converged them, and any other method is a single point on those. This sort of step missed our check against measurements. Against 2 measured activation energies of water's and methanol's sticking on Si(001), with zero-point terms added, r²SCAN+rVV10 was off by 0.45 eV on average (123% of their mean size), and too low in each. On the same structures the error was 0.27 eV (74%) in HSE06-D3(BJ), 0.33 eV (92%) in rev-vdW-DF2, 0.15 eV (40%) in RPBE. An apparent activation energy of sticking is only a rough measure of the saddle's energy from the gas. No precursor was checked. These checks, and any counts of repeated searches, are from calculations in our DFT code, another code. On our DFT code's structures for 81 cases, VASP's barriers and energies differed from that code's by a mean 0.016 eV in r²SCAN+rVV10 (1.4% of their mean size), by 0.009 eV or less in HSE06-D3(BJ) and RPBE (under 1%), and by 0.031 eV in rev-vdW-DF2 (3%). In the 38 quickest of 64 cases that were repeated whole, r²SCAN+rVV10's values differed by a median 0.013 eV (1%). But three of those searches ended with another path or site, and had values up to fourfold, or 1.5 eV, apart. RPBE has no dispersion term, so can put a state that dispersion binds, as it does a large adsorbed molecule, far too high. The methods' agreement is therefore also counted without it."], "members": [{"member": "Ta", "r²SCAN+rVV10": -2.92, "HSE06-D3(BJ)": -3.18, "rev-vdW-DF2": -2.72, "RPBE": -0.88}, {"member": "W", "r²SCAN+rVV10": -2.93, "HSE06-D3(BJ)": -3.14, "rev-vdW-DF2": -2.74, "RPBE": -0.88}], "agreement": {"margin": 0.03, "all methods but RPBE": {"on_each_member's_sign": {"agree": 2, "disagree": 0}, "on_each_pair's_order": {"agree": 0, "disagree": 0, "too_close_to_tell": 1}}, "all methods": {"on_each_member's_sign": {"agree": 2, "disagree": 0}, "on_each_pair's_order": {"agree": 0, "disagree": 0, "too_close_to_tell": 1}}, "HSE06-D3(BJ) against r²SCAN+rVV10": {"on_each_member's_sign": {"agree": 2, "disagree": 0}, "on_each_pair's_order": {"agree": 0, "disagree": 0, "too_close_to_tell": 1}, "mean_difference": -0.235, "mean_absolute_difference_as_percent_of_the_mean_size": 8.0, "mean_absolute_difference_in_changes_between_members_as_percent_of_their_mean_size": null}, "rev-vdW-DF2 against r²SCAN+rVV10": {"on_each_member's_sign": {"agree": 2, "disagree": 0}, "on_each_pair's_order": {"agree": 0, "disagree": 0, "too_close_to_tell": 1}, "mean_difference": 0.195, "mean_absolute_difference_as_percent_of_the_mean_size": 6.7, "mean_absolute_difference_in_changes_between_members_as_percent_of_their_mean_size": null}, "RPBE against r²SCAN+rVV10": {"on_each_member's_sign": {"agree": 2, "disagree": 0}, "on_each_pair's_order": {"agree": 0, "disagree": 0, "too_close_to_tell": 1}, "mean_difference": 2.04, "mean_absolute_difference_as_percent_of_the_mean_size": 69.9, "mean_absolute_difference_in_changes_between_members_as_percent_of_their_mean_size": null}}}, {"quantity": "the adsorption energy, in eV", "methods_and_checks": ["Plane-wave PAW DFT on slabs in VASP 6.6.1, with no zero-point terms. A learned potential proposed the structures, r²SCAN+rVV10 converged them, and any other method is a single point on those. This sort of step missed our check against measurements. Against 2 measured activation energies of water's and methanol's sticking on Si(001), with zero-point terms added, r²SCAN+rVV10 was off by 0.45 eV on average (123% of their mean size), and too low in each. On the same structures the error was 0.27 eV (74%) in HSE06-D3(BJ), 0.33 eV (92%) in rev-vdW-DF2, 0.15 eV (40%) in RPBE. An apparent activation energy of sticking is only a rough measure of the saddle's energy from the gas. No precursor was checked. These checks, and any counts of repeated searches, are from calculations in our DFT code, another code. On our DFT code's structures for 81 cases, VASP's barriers and energies differed from that code's by a mean 0.016 eV in r²SCAN+rVV10 (1.4% of their mean size), by 0.009 eV or less in HSE06-D3(BJ) and RPBE (under 1%), and by 0.031 eV in rev-vdW-DF2 (3%). In the 38 quickest of 64 cases that were repeated whole, r²SCAN+rVV10's values differed by a median 0.013 eV (1%). But three of those searches ended with another path or site, and had values up to fourfold, or 1.5 eV, apart. RPBE has no dispersion term, so can put a state that dispersion binds, as it does a large adsorbed molecule, far too high. The methods' agreement is therefore also counted without it."], "members": [{"member": "Ta", "r²SCAN+rVV10": -3.02, "HSE06-D3(BJ)": -3.3, "rev-vdW-DF2": -2.81, "RPBE": -0.86}, {"member": "W", "note": "In its adsorbed state a bond of the surface's own has already changed.", "r²SCAN+rVV10": -3.15, "HSE06-D3(BJ)": -3.27, "rev-vdW-DF2": -2.97, "RPBE": -1.92}], "agreement": {"margin": 0.03, "all methods but RPBE": {"on_each_member's_sign": {"agree": 2, "disagree": 0}, "on_each_pair's_order": {"agree": 0, "disagree": 0, "too_close_to_tell": 1}}, "all methods": {"on_each_member's_sign": {"agree": 2, "disagree": 0}, "on_each_pair's_order": {"agree": 0, "disagree": 0, "too_close_to_tell": 1}}, "HSE06-D3(BJ) against r²SCAN+rVV10": {"on_each_member's_sign": {"agree": 2, "disagree": 0}, "on_each_pair's_order": {"agree": 0, "disagree": 0, "too_close_to_tell": 1}, "mean_difference": -0.2, "mean_absolute_difference_as_percent_of_the_mean_size": 6.5, "mean_absolute_difference_in_changes_between_members_as_percent_of_their_mean_size": 123.1}, "rev-vdW-DF2 against r²SCAN+rVV10": {"on_each_member's_sign": {"agree": 2, "disagree": 0}, "on_each_pair's_order": {"agree": 1, "disagree": 0}, "mean_difference": 0.195, "mean_absolute_difference_as_percent_of_the_mean_size": 6.3, "mean_absolute_difference_in_changes_between_members_as_percent_of_their_mean_size": 23.1}, "RPBE against r²SCAN+rVV10": {"on_each_member's_sign": {"agree": 2, "disagree": 0}, "on_each_pair's_order": {"agree": 1, "disagree": 0}, "mean_difference": 1.7, "mean_absolute_difference_as_percent_of_the_mean_size": 54.9, "mean_absolute_difference_in_changes_between_members_as_percent_of_their_mean_size": 715.4}}}, {"quantity": "the reaction energy, in eV", "methods_and_checks": ["Plane-wave PAW DFT on slabs in VASP 6.6.1, with no zero-point terms. A learned potential proposed the structures, r²SCAN+rVV10 converged them, and any other method is a single point on those. This sort of step missed our check against measurements. Against 2 measured activation energies of water's and methanol's sticking on Si(001), with zero-point terms added, r²SCAN+rVV10 was off by 0.45 eV on average (123% of their mean size), and too low in each. On the same structures the error was 0.27 eV (74%) in HSE06-D3(BJ), 0.33 eV (92%) in rev-vdW-DF2, 0.15 eV (40%) in RPBE. An apparent activation energy of sticking is only a rough measure of the saddle's energy from the gas. No precursor was checked. These checks, and any counts of repeated searches, are from calculations in our DFT code, another code. On our DFT code's structures for 81 cases, VASP's barriers and energies differed from that code's by a mean 0.016 eV in r²SCAN+rVV10 (1.4% of their mean size), by 0.009 eV or less in HSE06-D3(BJ) and RPBE (under 1%), and by 0.031 eV in rev-vdW-DF2 (3%). In the 38 quickest of 64 cases that were repeated whole, r²SCAN+rVV10's values differed by a median 0.013 eV (1%). But three of those searches ended with another path or site, and had values up to fourfold, or 1.5 eV, apart. RPBE has no dispersion term, so can put a state that dispersion binds, as it does a large adsorbed molecule, far too high. The methods' agreement is therefore also counted without it."], "members": [{"member": "Ta", "r²SCAN+rVV10": -4.06, "HSE06-D3(BJ)": -4.26, "rev-vdW-DF2": -3.84, "RPBE": -2.16}, {"member": "W", "r²SCAN+rVV10": -3.76, "HSE06-D3(BJ)": -3.98, "rev-vdW-DF2": -3.51, "RPBE": -1.7}], "agreement": {"margin": 0.03, "all methods but RPBE": {"on_each_member's_sign": {"agree": 2, "disagree": 0}, "on_each_pair's_order": {"agree": 1, "disagree": 0}}, "all methods": {"on_each_member's_sign": {"agree": 2, "disagree": 0}, "on_each_pair's_order": {"agree": 1, "disagree": 0}}, "HSE06-D3(BJ) against r²SCAN+rVV10": {"on_each_member's_sign": {"agree": 2, "disagree": 0}, "on_each_pair's_order": {"agree": 1, "disagree": 0}, "mean_difference": -0.21, "mean_absolute_difference_as_percent_of_the_mean_size": 5.4, "mean_absolute_difference_in_changes_between_members_as_percent_of_their_mean_size": 6.7}, "rev-vdW-DF2 against r²SCAN+rVV10": {"on_each_member's_sign": {"agree": 2, "disagree": 0}, "on_each_pair's_order": {"agree": 1, "disagree": 0}, "mean_difference": 0.235, "mean_absolute_difference_as_percent_of_the_mean_size": 6.0, "mean_absolute_difference_in_changes_between_members_as_percent_of_their_mean_size": 10.0}, "RPBE against r²SCAN+rVV10": {"on_each_member's_sign": {"agree": 2, "disagree": 0}, "on_each_pair's_order": {"agree": 1, "disagree": 0}, "mean_difference": 1.98, "mean_absolute_difference_as_percent_of_the_mean_size": 50.6, "mean_absolute_difference_in_changes_between_members_as_percent_of_their_mean_size": 53.3}}}]}